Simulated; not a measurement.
{"formula": "GeS", "space_group": "P2_1/m", "property": "point defect", "of": {"defect": "P on S's site"}, "method": {"name": "r²SCAN+rVV10 supercell at one k-point, searched from several starting structures in PBEsol, corrected for its size, and set against HSE06's band edges", "program": "VASP 6.6.1, with our DFT code for the band edges and the permittivity, and pydefect 0.10.1 for the correction", "known_error": "Twenty-four acceptors' levels were 0.26 eV from measured ones on average, and mostly too deep; formation energies were 0.5 eV off for Schottky and Frenkel pairs, nearly all in halides, and a like calculation of neutral oxygen vacancies was 0.8 eV off."}, "notes": ["Charges from +1 to −1 were calculated, in a supercell of 48 atoms whose images lie 10.6 Å apart. There, at one mean-value k-point, away from Γ, VASP relaxed nine defect structures with PBEsol, and then, with r²SCAN+rVV10, the best at each charge that the defect held. A relaxation stops, often at its first step in the second functional, once it is predicted to gain under 4 meV more in the first or 8 meV in the second, and that gain is counted. One that runs out of steps may have up to 50 meV left. The size correction (after Kumagai and Oba) uses a static permittivity of 10 to 40 by axis.", "Only the nearest neighbours are listed, so longer bonds may be left out."], "caution": "Some of these results are doubtful; see the notes after them.", "values": {"host_band_gap_eV": 0.47, "stable_charges": [0, -1], "transition_levels": [{"charges": "0/-1", "above_valence_band_eV": 0.01, "below_conduction_band_eV": 0.46, "kind": "shallow acceptor"}], "formation_energy_with_fermi_level_at_valence_band_top_eV": {"0": 0.6, "-1": 0.61}, "formation_energy_with_fermi_level_in_mid_gap_eV": 0.37, "growth_for_these_energies": {"favours_the_defect": "most", "chemical_potentials_from_elements_at_0_K_eV": {"P": -0.09, "S": -0.6}, "in_equilibrium_with": ["the phases into which the crystal would decompose, in its place", "solid GeS₂ from the Materials Project", "solid GePS (structure by analogy)"]}}, "structure": {"cell": {"a": 4.495, "b": 3.636, "c": 5.639, "beta": 110.66}, "sites": [["Ge", "2e", 0.2421, 0.25, 0.389], ["S", "2e", 0.1326, 0.25, 0.7771]], "relaxed_in": "r²SCAN+rVV10", "starting_structure": "a calculated one from the Alexandria database"}, "ground_state": {"method": "r²SCAN+rVV10", "program": "our DFT code", "energy_above_hull_meV_per_atom": 50, "magnetic_order": "none"}, "notes_on_the_results": {"notes": ["The perfect crystal gains by a distortion that a defect or a carrier set off in another calculation, so it is probably unstable at 0 K, and these numbers are for the undistorted form.", "Aligned by the mean electrostatic potential, HSE06's valence-band top lies 0.11 eV below r²SCAN+rVV10's, and its conduction-band bottom 0.18 eV above r²SCAN+rVV10's, whose gap is 0.18 eV with the supercell's settings. Unless it is said below, a deep level stays put while those edges move, so its depth changes by that edge's shift.", "The level (0/−1) is shallow: no deeper state of its hole was found by a search that began in PBEsol, and a hydrogen-like model with a calculated band mass of 0.21 free-electron masses binds it by under 0.01 eV.", "At a charge of −1, it has 4 Ge at 2.39 to 2.46 Å, where S had 3 Ge at 2.42 Å, and lies 0.3 Å off the site, and one Ge atom has moved 0.8 Å towards the defect's site.", "These energies put the crystal 50 meV per atom above its competing phases of other formulas, so it is taken as level with them, which narrows the chemical potentials' range or fixes them.", "With the Fermi level at the valence-band top, the formation energy is 1.28 eV at a charge of +1. By these runs that charge is never stable, and in a larger cell the defect may not keep it.", "The remaining notes are on the crystal's structure and ground state.", "Another structure of this formula, a measured one (COD 2107064) in space group Pnma, whose strongest bonds, judged by their lengths, form layers, lies 30 meV per atom below the crystal.", "In r²SCAN+rVV10, a gap as narrow as this crystal's is often half the real one, or less."]}, "run_times": {"this_property": ["Our DFT code, r²SCAN single point, 2 runs (4 atoms): 4 s (96 k-points) and 8 s (420 k-points) on 4 vCPUs (AMD EPYC).", "Our DFT code, r²SCAN single point with band energies, 4 runs (4 atoms, 270 k-points): from 5 s (bands at 20 k-points) to 10 s (bands at 390 k-points) on 4 vCPUs (AMD EPYC), summing to 29 s.", "Our DFT code, HSE06 single point with band energies, 3 runs (4 atoms, 180 k-points): from 54 s (bands at 5 k-points) to 69 s (bands at 10 k-points) on 16 vCPUs (AMD EPYC), summing to 3.0 min.", "Our DFT code, r²SCAN single point with band energies (4 atoms, 200 k-points, bands at 4 k-points): 6 s on 4 vCPUs (AMD EPYC).", "Our DFT code, r²SCAN DFPT Γ-point phonons, permittivity and Born charges with their ground state (4 atoms, 420 k-points, further k-points of its own for the field's response): 32 s on 16 vCPUs (AMD EPYC).", "pydefect, finite-size charge corrections, 8 runs: 2 s each on 4 vCPUs (Intel Xeon), summing to 16 s.", "Its runs, timed or not, include those on the perfect crystal, and any on an element, but not those behind its hull of competing phases."]}}